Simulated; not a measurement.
{"material": "amorphous HfO₂", "defect": "Li in place of Hf", "method": "These results are calculated by density functional theory, in the hybrid HSE06 unless a key names another functional. The film is modelled by 6 periodic cells, with no surface, which were chosen from 12 for a low energy and a wide gap. First the learned potential PET-MAD-S 1.6 quenched them from the melt at about 70 K/ps, with springs to keep hot anions from pairing. r²SCAN then aged each by keeping whichever of over 100 local disturbances lowered it, and r²SCAN+rVV10 relaxed it to zero stress. Plain r²SCAN then relaxed its atoms once more. Each site is a random Hf atom of a cell. The film only relaxes about the defect, and isn't melted or annealed with it, so an impurity that was there during growth may be bonded otherwise. Our plane-wave PAW DFT code relaxed each charge at fixed volume and spin, first in r²SCAN (500 eV) from distorted starts and from the neighbouring charges' structures, and then in HSE06 (450 eV) from the best of those, at Γ. Spin–orbit coupling and zero-point motion are left out. Charged cells have Kumagai and Oba's correction, and vertical levels that of Gake et al., both in our own code, with the film's dielectric constants from perturbation theory in r²SCAN, at Γ in one to three of its cells.", "known_error": "In our tests, mostly on vacancies, H and main-group guests in oxides and nitrides, a site's thermodynamic level in HSE06 moved by 0.05 eV in VASP at the same structures (root mean square), by 0.2 in a cell four times as large, and by 0.2 with 60% more starts, which moved a mean of six sites by 0.1. Most hardly moved, and a few by 1 eV or more. Those starts moved HSE06's vertical levels by 0.4 eV, and formation energies in both HSE06 and r²SCAN by 0.2, apart from two sites in Si₃N₄. Where we compared them, HSE06's gaps of such cells lay from about 1.5 eV under measured ones (SiO₂ and AlN) to about 1 over (Nb₂O₅), so whether a level near an edge is in a real film's gap isn't settled.", "check_against_measurements": "In HSE06, eleven vertical levels in amorphous oxides were 0.9 eV from measured absorption, photoemission and detrapping energies (root mean square), which misses our bar of 0.6, though an absorption also has the attraction that these leave out. The error in a change was 1.2 eV, against 2.1 for predicting none. HSE06's thermodynamic levels in two silicate glasses failed against redox potentials in melts: under 80% of pairs were in order, and changes were worse than predicting none. A melt compensates each charge and these cells don't, and the errors follow the defect's charge, by about 1 eV for each unit.", "definitions": "A level is the Fermi level at which two relaxed charges are equal in energy, whatever barrier lies between them. A vertical level keeps the atoms of its first charge, and has no attraction between electron and hole. Each method's edges are its own highest filled and lowest empty levels of the same cell with nothing added. They can be tail states, and they and the film's own traps can lie on the miscoordinated atoms that a fast quench leaves. U is the level at which a charge gains an electron less that at which it loses one. It is given only at sites where every carrier is on or beside the defect, and the spin on the Li changes in both steps with no bond between anions made or broken, so its mean needn't be the difference of the mean levels. A carrier counts as spread if under about half of it lies in a sphere of 15 atoms' volume. So small a cell can't hold a shallow, hydrogen-like state. A state with no unpaired electron is spin-restricted. Each method has its own state of each charge, which is the lowest that it found, except that one with a spread carrier has to be 0.7 eV lower to count, and one with a carrier trapped elsewhere 0.5 eV. Charges that weren't tried can be lower, as the film itself can trap further carriers. A bond is any contact within 0.45 Å of the covalent radii's sum that no third atom bridges at over 80°. Formation energies have the Fermi level at the method's own valence edge, and exchange atoms with bcc Li and hcp Hf. They leave out what the glass itself gained, where undoing the defect shows a gain. If the Li held all the change, its formal valence would be the charge plus 4. An atom's spin or share is that in its Voronoi cell.", "charges_tried": ["−1", "−2", "−3"], "site": "4 of 6", "place_angstrom": [3.02, 6.62, 5.92], "bonds_of_the_Hf_that_was_there_in_r2scan": "O at 2.06, O at 2.08, O at 2.12, O at 2.12, O at 2.15, O at 2.23, O at 2.28 Å", "the_host_cells_atoms_by_number_of_bonds_in_r2scan": {"Hf": {"5": 1, "6": 12, "7": 23}, "O": {"2": 1, "3": 48, "4": 23}}, "structure_before_relaxing_made_from_the_r2scan_host": {"lattice_angstrom": [[10.731, 0.354, -0.204], [0.352, 11.184, -0.263], [-0.196, -0.263, 11.079]], "positions_angstrom": {"Hf1": [8.15, 4.39, 10.36], "Hf2": [6.52, 8.17, 0.96], "Hf3": [5.05, 9.75, 4.28], "Hf4": [5.68, 4.62, 1.51], "Hf5": [9.13, 2.59, 6.93], "Hf6": [9.93, 0.0, 9.22], "Hf7": [9.82, 0.9, 3.98], "Hf8": [9.76, 9.43, 1.29], "Hf9": [4.0, 7.22, 2.78], "Hf10": [4.37, 0.43, 7.4], "Hf11": [1.1, 4.89, 3.71], "Hf12": [6.21, 9.71, 9.57], "Hf13": [2.88, 9.16, 7.96], "Hf14": [6.88, 1.65, 9.15], "Hf15": [8.8, 4.62, 2.67], "Hf16": [0.75, 5.02, 8.54], "Hf17": [2.84, 2.95, 1.49], "Hf18": [4.22, 3.53, 9.6], "Hf19": [8.93, 1.56, 1.19], "Hf20": [5.09, 0.73, 1.25], "Hf21": [7.72, 10.66, 6.11], "Hf22": [0.79, 6.07, 0.69], "Hf23": [1.5, 8.84, 3.81], "Hf24": [3.48, 6.77, 10.52], "Hf25": [1.32, 0.41, 6.57], "Hf26": [8.81, 7.66, 9.38], "Hf27": [3.44, 3.35, 5.3], "Hf28": [8.58, 8.11, 4.08], "Hf29": [6.67, 1.88, 3.67], "Hf30": [6.2, 4.93, 4.94], "Hf31": [9.03, 5.56, 6.01], "Hf32": [1.25, 0.03, 1.23], "Hf33": [10.7, 8.42, 6.75], "Hf34": [1.67, 1.64, 9.66], "Hf35": [5.88, 6.75, 8.15], "O36": [5.63, 9.95, 0.49], "O37": [5.1, 6.67, 1.01], "O38": [7.47, 6.11, 9.5], "O39": [10.81, 1.42, 2.28], "O40": [2.19, 3.48, 8.79], "O41": [7.95, 0.95, 5.09], "O42": [9.07, 11.05, 2.36], "O43": [10.54, 1.93, 5.62], "O44": [8.76, 2.49, 3.21], "O45": [7.03, 6.04, 6.59], "O46": [2.13, 6.72, 3.82], "O47": [0.91, 9.97, 7.49], "O48": [4.83, 2.74, 2.04], "O49": [7.5, 5.55, 1.09], "O50": [7.88, 6.13, 4.14], "O51": [3.53, 10.28, 5.97], "O52": [2.49, 0.38, 8.3], "O53": [5.38, 7.78, 9.98], "O54": [5.5, 0.1, 5.78], "O55": [1.67, 4.58, 1.75], "O56": [1.22, 2.21, 0.44], "O57": [6.34, -0.13, 8.14], "O58": [2.55, 7.16, 1.2], "O59": [5.06, 2.26, 8.2], "O60": [8.18, 8.28, 2.1], "O61": [4.12, 7.58, 7.42], "O62": [6.98, 1.55, 1.65], "O63": [10.22, 4.3, 7.11], "O64": [2.44, 3.2, 3.6], "O65": [2.91, 1.73, 6.24], "O66": [9.73, 9.28, 8.5], "O67": [1.78, 5.71, 10.11], "O68": [10.23, 11.03, 0.0], "O69": [3.05, 0.75, 1.72], "O70": [9.72, 6.76, 7.74], "O71": [7.91, 3.78, 5.74], "O72": [10.1, 5.19, 10.02], "O73": [3.5, 1.85, 10.62], "O74": [8.49, 0.78, 7.7], "O75": [9.36, 9.54, 5.64], "O76": [4.84, 5.41, 3.28], "O77": [4.58, 10.01, 8.48], "O78": [1.73, 8.3, 5.84], "O79": [1.09, 10.66, 4.57], "O80": [3.34, 9.27, 3.18], "O81": [6.86, 3.97, 3.11], "O82": [3.91, 4.5, 0.41], "O83": [5.89, 0.49, 10.49], "O84": [5.64, 8.46, 2.71], "O85": [1.08, 9.51, 1.84], "O86": [5.39, 2.95, 4.89], "O87": [10.1, 4.61, 4.29], "O88": [6.19, 3.38, 10.49], "O89": [7.15, 8.39, 8.21], "O90": [10.33, 7.99, -0.09], "O91": [2.65, 8.36, 9.71], "O92": [4.42, 7.64, 4.81], "O93": [6.98, 9.12, 4.89], "O94": [10.78, 1.75, 8.21], "O95": [1.06, -0.29, 10.27], "O96": [4.49, 5.06, 6.08], "O97": [8.91, 12.51, 9.95], "O98": [8.02, 9.16, -0.31], "O99": [4.52, 5.47, 9.13], "O100": [-0.42, 8.39, 3.39], "O101": [1.52, 6.6, 7.56], "O102": [5.43, 0.21, 3.24], "O103": [2.0, 4.79, 5.6], "O104": [8.94, 3.34, 11.97], "O105": [10.29, 6.02, 2.15], "O106": [8.04, 3.32, 8.59], "O107": [10.03, 7.14, 5.25], "Li108": [3.02, 6.62, 5.92]}}, "gap_in_hse06_ev": 5.55, "gap_in_r2scan_ev": 4.42, "levels": [{"charges": "−1/−2", "above_valence_edge_in_hse06_ev": 2.28, "below_conduction_edge_in_hse06_ev": 3.27, "above_valence_edge_in_r2scan_ev": 0.97, "notes_on_hse06": ["Here the spin changes on the atoms beside the Li, and hardly on the Li itself."]}, {"charges": "−2/−3", "above_valence_edge_in_hse06_ev": 1.7, "below_conduction_edge_in_hse06_ev": 3.85, "above_valence_edge_in_r2scan_ev": 0.98, "notes_on_hse06": ["Here the spin changes on the atoms beside the Li, and hardly on the Li itself."]}, {"charges": "−1/−3", "above_valence_edge_in_hse06_ev": 1.99, "below_conduction_edge_in_hse06_ev": 3.56, "above_valence_edge_in_r2scan_ev": 0.98}], "vertical_levels": [{"from_charge": "−2", "to_charge": "−3", "above_valence_edge_in_hse06_ev": 3.67, "below_conduction_edge_in_hse06_ev": 1.88}, {"from_charge": "−3", "to_charge": "−2", "above_valence_edge_in_hse06_ev": 0.19, "below_conduction_edge_in_hse06_ev": 5.36}], "states_in_hse06": [{"charge": "−1", "unpaired_electrons": 0, "carriers": "on or beside the defect", "lowest_of_the_charges_tried_at_fermi_levels": "below 1.99 eV", "formation_energy_in_r2scan_ev": 10.05, "correction_included_in_hse06_ev": 0.39, "bonds_of_the_added_Li": "O at 1.89, O at 1.93, O at 2.01, O at 2.38 Å", "new_bonds_between_anions": ["O76–O92 at 1.47 Å"], "other_minima": [{"uncorrected_energy_over_this_in_hse06_ev": 0.31, "unpaired_electrons": 0}, {"uncorrected_energy_over_this_in_hse06_ev": 0.86, "unpaired_electrons": 2, "carriers": "some trapped elsewhere in the film"}], "unpaired_electrons_tried_in_either_method": [0, 2], "starts": {"HSE06": 4, "r²SCAN": 34}, "largest_force_ev_per_angstrom": 0.044, "relaxed_positions_of_atoms_that_moved_over_0.15_angstrom": {"Hf3": [5.13, 9.99, 4.1], "Hf5": [9.3, 2.65, 7.15], "Hf7": [9.82, 1.08, 3.99], "Hf9": [3.86, 7.23, 2.64], "Hf12": [6.16, 9.6, 9.47], "Hf13": [3.08, 8.65, 7.53], "Hf14": [6.9, 1.55, 9.04], "Hf16": [1.27, 5.09, 7.95], "Hf20": [5.04, 0.8, 1.05], "Hf25": [1.4, 0.01, 6.4], "Hf26": [8.92, 7.48, 9.45], "Hf30": [6.33, 4.75, 5.15], "Hf33": [10.66, 8.57, 6.83], "O39": [10.77, 1.59, 2.23], "O40": [2.35, 3.41, 8.68], "O41": [7.92, 0.93, 4.94], "O43": [10.55, 1.7, 5.83], "O45": [7.19, 5.99, 6.62], "O47": [0.67, 10.19, 7.58], "O51": [3.69, 10.15, 5.91], "O52": [2.43, 0.5, 8.16], "O55": [1.74, 4.7, 1.82], "O58": [2.55, 7.18, 1.05], "O61": [4.48, 7.45, 6.97], "O63": [10.39, 4.37, 7.17], "O65": [2.97, 1.53, 6.03], "O67": [1.67, 5.65, 9.9], "O70": [9.9, 6.77, 7.74], "O71": [8.08, 3.74, 5.83], "O72": [9.79, 5.46, 10.23], "O76": [4.32, 5.19, 3.2], "O77": [4.51, 9.89, 8.38], "O78": [1.57, 8.9, 5.85], "O79": [1.16, 10.82, 4.21], "O80": [3.38, 9.07, 3.46], "O83": [5.86, 0.41, 10.35], "O90": [10.45, 8.08, -0.03], "O91": [2.78, 8.2, 9.43], "O92": [5.12, 6.16, 3.95], "O94": [10.58, 1.97, 8.64], "O96": [4.69, 4.75, 6.26], "O101": [1.68, 6.98, 7.4], "O103": [2.02, 4.7, 5.92], "Li108": [3.43, 6.13, 6.03]}}, {"charge": "−2", "unpaired_electrons": 1, "carriers": "on or beside the defect", "formation_energy_in_r2scan_ev": 11.02, "correction_included_in_hse06_ev": 0.94, "bonds_of_the_added_Li": "O at 1.91, O at 1.91, O at 2.04, O at 2.15 Å", "atoms_with_most_spin": [{"atom": "O92", "spin": 0.54, "from_the_added_atom_angstrom": 2.0, "bonds": "Li at 2.04, Hf at 2.10, Hf at 2.11 Å"}, {"atom": "O76", "spin": 0.45, "from_the_added_atom_angstrom": 3.2, "bonds": "Hf at 2.06, Hf at 2.12, Hf at 2.82 Å"}], "other_minima": [{"uncorrected_energy_over_this_in_hse06_ev": 0.15, "unpaired_electrons": 1}, {"uncorrected_energy_over_this_in_hse06_ev": 0.48, "unpaired_electrons": 1}, {"uncorrected_energy_over_this_in_hse06_ev": 0.76, "unpaired_electrons": 1}, {"uncorrected_energy_over_this_in_hse06_ev": 2.86, "unpaired_electrons": 1, "carriers": "some trapped elsewhere in the film"}], "unpaired_electrons_tried_in_either_method": [1], "starts": {"HSE06": 5, "r²SCAN": 21}, "largest_force_ev_per_angstrom": 0.043, "relaxed_positions_of_atoms_that_moved_over_0.15_angstrom": {"Hf3": [5.15, 9.96, 4.1], "Hf5": [9.3, 2.67, 7.15], "Hf7": [9.82, 1.08, 4.0], "Hf12": [6.17, 9.59, 9.47], "Hf13": [3.04, 8.65, 7.58], "Hf16": [1.29, 5.09, 7.94], "Hf20": [5.05, 0.78, 1.05], "Hf25": [1.41, -0.01, 6.4], "Hf26": [8.91, 7.48, 9.46], "Hf27": [3.45, 3.26, 5.44], "Hf30": [6.24, 4.84, 5.13], "Hf33": [10.63, 8.58, 6.84], "O39": [10.78, 1.59, 2.25], "O40": [2.37, 3.41, 8.67], "O41": [7.9, 0.95, 4.94], "O43": [10.55, 1.68, 5.85], "O47": [0.69, 10.18, 7.6], "O51": [3.68, 10.12, 5.95], "O52": [2.42, 0.5, 8.17], "O56": [1.34, 2.3, 0.48], "O61": [4.43, 7.43, 7.05], "O63": [10.4, 4.39, 7.17], "O65": [2.97, 1.5, 6.05], "O67": [1.67, 5.64, 9.91], "O71": [8.07, 3.76, 5.85], "O72": [9.78, 5.47, 10.24], "O76": [4.24, 5.09, 2.93], "O77": [4.5, 9.89, 8.41], "O78": [1.56, 8.88, 5.85], "O79": [1.16, 10.82, 4.22], "O80": [3.42, 9.04, 3.5], "O81": [6.78, 4.11, 3.15], "O83": [5.89, 0.4, 10.37], "O90": [10.46, 8.08, -0.03], "O91": [2.77, 8.21, 9.49], "O92": [5.03, 6.4, 4.39], "O94": [10.58, 1.97, 8.65], "O96": [4.7, 4.66, 6.4], "O101": [1.62, 7.02, 7.47], "O103": [2.04, 4.73, 5.94], "Li108": [3.64, 6.16, 5.87]}}, {"charge": "−3", "unpaired_electrons": 0, "lowest_of_the_charges_tried_at_fermi_levels": "above 1.99 eV", "formation_energy_in_r2scan_ev": 12.0, "correction_included_in_hse06_ev": 1.68, "bonds_of_the_added_Li": "O at 1.91, O at 1.92, O at 1.96, O at 2.35 Å", "other_minima": [{"uncorrected_energy_over_this_in_hse06_ev": 0.08, "unpaired_electrons": 0}, {"uncorrected_energy_over_this_in_hse06_ev": 0.29, "unpaired_electrons": 0}], "unpaired_electrons_tried_in_either_method": [0], "starts": {"HSE06": 3, "r²SCAN": 12}, "largest_force_ev_per_angstrom": 0.021, "relaxed_positions_of_atoms_that_moved_over_0.15_angstrom": {"Hf3": [5.17, 9.91, 4.13], "Hf5": [9.35, 2.67, 7.19], "Hf7": [9.82, 1.07, 4.02], "Hf13": [2.93, 8.73, 7.78], "Hf16": [1.34, 5.04, 7.93], "Hf20": [5.07, 0.78, 1.1], "Hf25": [1.43, -0.06, 6.39], "Hf26": [8.88, 7.49, 9.44], "Hf30": [5.91, 5.22, 4.83], "Hf33": [10.6, 8.53, 6.81], "O39": [10.78, 1.6, 2.26], "O40": [2.4, 3.38, 8.66], "O41": [7.89, 0.94, 4.95], "O42": [9.21, 11.1, 2.39], "O43": [10.58, 1.63, 5.89], "O47": [0.82, 10.07, 7.67], "O51": [3.69, 10.11, 5.97], "O52": [2.42, 0.52, 8.16], "O56": [1.34, 2.32, 0.48], "O61": [4.3, 7.49, 7.27], "O63": [10.39, 4.44, 7.26], "O64": [2.42, 3.31, 3.71], "O65": [2.98, 1.49, 6.03], "O67": [1.69, 5.6, 9.93], "O71": [8.23, 3.68, 5.91], "O72": [9.77, 5.5, 10.23], "O76": [4.53, 5.15, 3.07], "O78": [1.54, 8.85, 5.82], "O79": [1.18, 10.82, 4.2], "O80": [3.42, 9.1, 3.42], "O90": [10.47, 8.09, -0.06], "O91": [2.71, 8.22, 9.65], "O92": [4.96, 6.97, 4.65], "O94": [10.62, 1.93, 8.7], "O96": [4.54, 4.83, 6.24], "O101": [1.54, 7.02, 7.55], "O103": [1.94, 4.7, 5.94], "Li108": [3.54, 6.42, 5.88]}}]}